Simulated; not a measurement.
{"formula": "CsVO2(SeO3)", "space_group": "P2_1", "property": "piezoelectric response", "method": {"name": "r²SCAN, from the Berry phases and stresses of strained cells, the Born charges and the vibrations at Γ, at 0 K", "program": "dft", "known_error": "In our tests of r²SCAN on three crystals like wurtzite, d₃₃ was 2 to 20% from the measured one, and a soft crystal's coefficients, or those whose electrons' and atoms' parts largely cancel, can be much further off."}, "notes": ["The coefficients are the independent ones of one domain, in Voigt's notation, with x along a and y in the plane of a and b. e is for a held strain, and d for a free crystal. Both change sign in the inverted crystal.", "The remaining notes are on the crystal's structure and ground state.", "In a chromate or an alkali metal's vanadate, the gap in r²SCAN can be too wide, as four were by 15 to 23% in our tests."], "caution": "Some of these results are doubtful; see the notes after them.", "values": {"largest_longitudinal_e_C_per_m2": 0.1, "largest_longitudinal_d_pC_per_N": null, "largest_shear_d_pC_per_N": null, "size_of_hydrostatic_d_pC_per_N": 0.6, "largest_longitudinal_g_mV_m_per_N": null, "largest_thickness_coupling_k2_percent": 0.3, "largest_shear_thickness_coupling_k2_percent": 0.5, "largest_clamped_film_e31f_C_per_m2": 0.13, "largest_harvesting_figure_GPa": 0.24, "e_C_per_m2": {"e14": -0.06, "e16": 0.06, "e21": 0.01, "e22": 0.1, "e23": 0.01, "e25": 0.09, "e34": 0.03, "e36": 0.03}, "d_pC_per_N": null, "elastic_constants_GPa": {"C11": 34.0, "C12": 17.8, "C13": 18.6, "C22": 49.9, "C23": 29.3, "C33": 47.0, "C44": 17.8, "C55": 13.1, "C66": 11.6, "C15": 3.7, "C25": -2.1, "C35": 1.4, "C46": -3.4}}, "structure": {"cell": {"a": 7.916, "b": 7.909, "c": 9.495, "beta": 92.67}, "sites": [["Cs", "2a", 0.0924, 0, 0.1338], ["Cs", "2a", 0.3779, 0.2345, 0.6089], ["V", "2a", 0.0802, 0.5425, 0.2691], ["V", "2a", 0.4291, 0.6758, 0.7643], ["Se", "2a", 0.1191, 0.7435, 0.5533], ["Se", "2a", 0.3823, 0.4643, 0.0715], ["O", "2a", 0.0043, 0.1035, 0.5428], ["O", "2a", 0.0282, 0.3092, 0.334], ["O", "2a", 0.0668, 0.1341, 0.8275], ["O", "2a", 0.1872, 0.4048, 0.1267], ["O", "2a", 0.2233, 0.5982, 0.6616], ["O", "2a", 0.2422, 0.6715, 0.2896], ["O", "2a", 0.3301, 0.5034, 0.9002], ["O", "2a", 0.4189, 0.8626, 0.6876], ["O", "2a", 0.4224, 0.0715, 0.3083], ["O", "2a", 0.4727, 0.2658, 0.0587]], "relaxed_in": "r²SCAN", "starting_structure": "a calculated one from the Materials Project"}, "ground_state": {"method": "r²SCAN", "program": "dft", "energy_above_hull_meV_per_atom": 0, "magnetic_order": "none"}, "notes_on_the_results": {"notes": ["Strain coefficients, for a free crystal, as calculated but too unsure to count: d₁₄ = −2.7, d₁₆ = 4.4, d₂₁ = −1.5, d₂₂ = 3.8, d₂₃ = −1.7, d₂₅ = 7.8, d₃₄ = 2.2 and d₃₆ = 2.8 pC/N.", "The longitudinal e is largest in size along (x, y, z) = (0.33, 0.93, 0.18), at +0.10 C/m². Of that, +0.22 comes from the electrons with the atoms held, and −0.12 from the atoms' shifts, to which the vibration at 574 cm⁻¹ (80% O and 13% Se, by kinetic energy) gives −0.12.", "A plate's most nearly longitudinal thickness vibration has a coupling k² of up to 0.3%, with the plate's normal along (x, y, z) = (0.50, 0.85, 0.17). Along it, the static permittivity with the cell held is 7.3, and the stiffness against stretching is 44 GPa. A shear thickness vibration's k² is up to 0.5%, with the normal along (x, y, z) = (−0.44, 0.73, 0.52). Its motion is along (x, y, z) = (0.51, 0.64, −0.57), with an e of 0.06 C/m² in size and a stiffness at zero field of 8.9 GPa. The static permittivity along that normal is 7.7.", "In a film that its substrate holds in the plane, the transverse coefficient e₃₁,f, which is the charge on its faces for a stretch in the plane, is up to 0.13 C/m² in size, with the film's normal along (x, y, z) = (0.58, 0.82, 0.00). With that normal, e₃₁,f is −0.12 C/m² for a stretch along (x, y, z) = (−0.57, 0.40, 0.71), against +0.04 for one across that. Of the −0.12, −0.20 comes from the electrons with the atoms held, and +0.08 from the atoms' shifts, to which the vibration at 675 cm⁻¹ (84% O and 16% Se, by kinetic energy) gives +0.08. The harvesting figure e₃₁,f²/ε is up to 0.24 GPa, with the normal along (x, y, z) = (0.52, 0.85, −0.05), where e₃₁,f is 0.13 C/m² in size and the film's relative permittivity is 7.2.", "The strain coefficients d are too unsure to count one by one, since together they would change by more than a quarter with C₁₁, C₂₂, … C₆₆ each 1 GPa stiffer and the vibrations stiffer by their likely error. Most of that change comes from the vibrations, the lowest of which is at 38 cm⁻¹. So stiffened, the largest longitudinal d would be 2.8 pC/N, a plate's largest voltage coefficient g would be 44.4 mV m/N and the largest shear coefficient would be 5.4 pC/N. The hydrostatic coefficient, which is the polarisation that an equal pressure on all sides gives, is less sensitive, and is 0.6 pC/N in size. The least principal strain coefficient for a field along the polar axis is too unsure to count as a result, since a small error in the forces would change it by more than a quarter.", "Those oversensitive figures came out as follows: the largest longitudinal d 3.8 pC/N, a plate's largest g 59.6 mV m/N, the largest shear coefficient 7.8 pC/N and the least principal strain coefficient −3.8 pC/N."]}, "run_times": {"this_property": ["r²SCAN DFPT Γ-point phonons, permittivity and Born charges with their ground state (32 atoms, 3×3×3 k-mesh, further k-points of its own for the field's response): 2.5 min on 16 vCPUs (AMD EPYC).", "r²SCAN single point with Berry-phase polarisation, 9 runs (32 atoms, 48 k-points): 13 to 93 s each on 16 vCPUs, summing to 4.6 min.", "Together these used 1.9 vCPU-hours."]}}